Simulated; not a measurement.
{"defect": "a vacancy of O", "place": "0.1 Å into the amorphous HfO₂ from interface 2, the first interface of SiO₂ with HfO₂", "stack": "HfO₂/SiO₂ on Si(110)", "series": ["the O vacancy in a stack of HfO₂/SiO₂ on Si(110), by its depth at interface 2, the first interface of SiO₂ with HfO₂"], "model": "The clean cell has 290 atoms and is 10.9 × 11.5 Å in the plane. It repeats 15 Å of Si, 5 Å of amorphous SiO₂, 10 Å of amorphous HfO₂ and 5 Å of amorphous SiO₂, with no vacuum. The cell is a periodic stack of 15 Å of Si(110), at its own r²SCAN lattice in the plane, and 10 Å of amorphous HfO₂, of about 8.9 g/cm³, with 5 Å of amorphous SiO₂ between them on each side. The channel's two faces have 20 Si–O and 4 Si–H bonds. The film has just enough oxygen to close every shell. The learned potentials NEP89 and PET-MAD melted the film and cooled it over about 160 ps, with restraints that kept the faces' chosen bonds, the layers and a small dipole, and kept it from crystallising. It was chosen from several such quenches for a clean gap and a weak field in the channel, in r²SCAN. r²SCAN made and undid 24 defects in it, to let it settle, and relaxed its atoms and its period. A real interface has many local structures, and this is only one model.", "method": "Plane-wave PAW DFT in our DFT code, with waves that fade out about a cutoff of 510 eV and end at 561, the one k-point (¼, ¼, ¼) and 0.01 eV of Gaussian smearing. The meta-GGA r²SCAN and the screened hybrid HSE06 each relaxed all the atoms, at a fixed lattice. The learned potential PET-MAD, which knows no charge, relaxed 44 starts near this site and proposed 14 forms. Rough neutral single points, and then the relaxed states' orbitals, suggested which charges could be stable with the Fermi level between about -1.6 and 2.7 eV on HSE06's scale below. No charge past ±4 was tried, nor past ±2 in a cell that differs from the clean one only by an O atom or an added H. r²SCAN relaxed the likeliest forms, and some that were built by rule, with the charge +2, +1, 0 or −1. In each charge that it held, it also relaxed any new form among the lowest two that another learned potential found from those forms and 32 or more distortions. That search had two rounds, whose starts and forms are counted together, repeats included. The second had more and other distortions, and handed up to twice as many forms to r²SCAN. HSE06 relaxed the lowest of them and further starts, with the charge +2, +1 or 0. Each charge's lowest state was then solved again, in every functional, with a free spin and a search for lower electronic states. A charge counts only if it stays at the defect. Its periodic images are removed by this study's own solution of Komsa and Pasquarello's model, with a Gaussian charge and a fitted dipole between layers of calculated permittivity, lined up at the far atoms. As a check, HSE06 relaxed each state again in a cell of twice the area, without that search. A layer's band edges are calculated apart, in the same functional on a k-mesh, and lined up by the potential at its inner atoms. They are the bulk material's, and lack a thin layer's confinement, though a monolayer's are those of the lone sheet. A crystal's have r²SCAN's shift from spin–orbit coupling, which nothing else has, and a glass's lie in the tails of its bands. No energy has vibrations or temperature.", "known_errors": "Against 10 measured levels of dangling bonds at Si and SiC under SiO₂, HSE06 was 0.58 eV off on average (28% of the gap). That failed our check, as it did no better between like cases than predicting no change. On Si its +1/0 levels were on average 0.31 eV too low (28%), and its 0/−1 levels 0.13 eV too high (12%). On SiC those of a C adatom over a second-layer C, which may not be the measured centre, were 2.01 eV too high (62%). Against 46 measured levels of main-group defects in bulk crystals, placed in the middle of such stacks' channels, HSE06 gave a value for 43, and was 0.13 eV off on average (7% of the gap). That missed our marks, but beat predicting no change between like cases. Against 24 measured levels of transition metals placed likewise, HSE06 was 0.18 eV off on average (13% of the gap). That passed our check. Against 9 measured levels in insulators, which are less surely assigned, HSE06 gave a value for 7, and was 0.54 eV off on average (8% of the insulator's calculated gap), mostly too low. That missed our marks, but beat predicting no change between like cases. Against 36 measured valence offsets at insulators, HSE06 was 0.73 eV off on average (36% of their size), mostly too low. That missed our marks, but beat predicting no change between like cases. HSE06's isotropic hyperfine couplings were a median of 22% from 9 measured ones. That missed our marks, but beat predicting no change between like cases. This stack's HSE06 barrier for holes from Si into amorphous SiO₂, as a mean over its interfaces, is 0.91 eV (20%) under the median of 4 laboratories' measurements. This stack's HSE06 barrier for holes from amorphous HfO₂ into amorphous SiO₂, as a mean over its interfaces, is 0.26 eV (25%) under the median of 2 laboratories' measurements. This stack's HSE06 barrier for electrons from the valence edge of Si into amorphous SiO₂, as a mean over its interfaces, is 0.33 eV (8%) under the median of 2 laboratories' measurements. A 4×4 k-mesh moved r²SCAN's formation energies of seven defects by up to 0.03 eV (about 1%) in a stack on Si that is 12 Å wide, and a Si vacancy's by 0.18 eV (about 5%) in one of 11 Å. The search for forms had one round unless the method says two, and it can miss a lower one, above all in a glass. After one round, a harder search put some charge over 0.1 eV lower in r²SCAN in 18 of 70 random defects, by 0.55 eV on average (19% of those formation energies) and up to 1.3. After two, a third round did so in 8 of 50 others, by 0.47 eV on average (23% of those formation energies) and up to 1.0. A state with fewer than two unpaired electrons had our DFT code's light search for lower electronic states, and its standard one lowered none of 180 such states. In 139 defects, VASP's r²SCAN levels on the same structures differed by 0.02 eV on average (0.8% of the first layer's HSE06 gap).", "notes": ["In r²SCAN charge +2 lies 2.34 eV lower, by its relaxation alone, once the defect has moved to a site nearby, which isn't counted here.", "No vacancy was annealed. An ionic glass can close up around an ionised one, so charge +2 may reach lower forms, which would raise its levels. In two bulk cells of amorphous IGZO, anneals gained 0.5 to 0.9 eV, though much of that may have been the glass's own ageing.", "The defect may have further levels in its own layer's wider gap, since a charge whose orbital lies in the bands of Si can't be kept on it here.", "In the cell of twice the area, the stack rearranged far from the defect in charge +2, so that gives no check."], "conventions": "Edges, levels and orbitals count from each functional's own valence edge of Si, where that layer comes nearest to the defect. A formation energy has the Fermi level there, and exchanges atoms with O₂ molecules. Atoms keep their numbers in the clean stack. The near atoms' places count from the defect's centre, with z across the layers. Each is at its periodic image nearest that, so a bond may cross the cell's edge. An IAO charge is an atom's charge in our DFT code's intrinsic atomic orbitals. A distortion includes any shift of whole layers against each other, which so small a cell can exaggerate.", "the_site_in_the_clean_stack_in_HSE06": {"atoms": [{"atom": "O202", "bonds_angstrom": ["Si 1.657", "Hf 2.183", "Hf 2.268"], "bond_angles_degrees": [93.0, 123.5, 127.7], "iao_charge": -0.87}], "distances_between_its_neighbours_angstrom": [3.23, 3.45, 3.47]}, "band_edges_eV": {"HSE06": {"Si": {"valence": 0.0, "conduction": 1.13}, "amorphous SiO₂": {"valence": -3.71, "conduction": 3.76}, "amorphous HfO₂": {"valence": -2.85, "conduction": 2.71}}, "HISS": {"Si": {"valence": 0.0, "conduction": 1.41}, "amorphous SiO₂": {"valence": -4.23, "conduction": 4.31}, "amorphous HfO₂": {"valence": -3.23, "conduction": 3.13}}, "TASK": {"Si": {"valence": 0.0, "conduction": 1.0}, "amorphous SiO₂": {"valence": -3.47, "conduction": 5.03}, "amorphous HfO₂": {"valence": -2.59, "conduction": 2.72}}, "r²SCAN": {"Si": {"valence": 0.0, "conduction": 0.76}, "amorphous SiO₂": {"valence": -3.12, "conduction": 3.24}, "amorphous HfO₂": {"valence": -2.36, "conduction": 2.08}}, "G₀W₀ from HSE06, in the bulk crystal, on HSE06's scale, with no like correction to the defect's levels": {"known_error": "G₀W₀'s edges aren't shown to be better than the hybrids'. It has no vertex terms or vibrations, its gap of Si is 1.41 eV, or 26% over the 1.12 measured at room temperature, and a start from r²SCAN made seven crystals' gaps 6 to 15% narrower.", "Si": {"valence": -0.55, "conduction": 0.86}}}, "lowest held charges as the Fermi level rises through the gap of Si": {"HSE06": ["+2", "+1", "0"], "HISS": ["+2", "+1", "0"], "TASK": ["+2", "+1", "0"], "r²SCAN": ["+2", "+1", "0"]}, "charge_transition_levels": [{"charges": "+2/+1", "eV": {"HSE06": 0.42, "HISS": 0.53, "TASK": 0.16, "r²SCAN": 0.02}, "against Si": {"in the gap": ["HSE06", "HISS", "TASK", "r²SCAN"]}, "in_HSE06": {"both_charges_can_be_the_lowest": true, "note": "The two charges differ in their bonds, so the distortion and any relaxation energy include that rebonding, which may have a barrier.", "from the edges of Si, eV": {"over_valence": 0.42, "under_conduction": 0.71}, "from the edges of amorphous SiO₂, eV": {"over_valence": 4.13, "under_conduction": 3.34}, "from the edges of amorphous HfO₂, eV": {"over_valence": 3.27, "under_conduction": 2.29}}}, {"charges": "+1/0", "eV": {"HSE06": 0.78, "HISS": 1.09, "TASK": 0.55, "r²SCAN": 0.55}, "against Si": {"in the gap": ["HSE06", "HISS", "TASK", "r²SCAN"]}, "in_HSE06": {"both_charges_can_be_the_lowest": true, "mass_weighted_distortion_angstrom_root_u": 14.3, "note": "The two charges differ in their bonds, so the distortion and any relaxation energy include that rebonding, which may have a barrier.", "from the edges of Si, eV": {"over_valence": 0.78, "under_conduction": 0.35}, "from the edges of amorphous SiO₂, eV": {"over_valence": 4.49, "under_conduction": 2.98}, "from the edges of amorphous HfO₂, eV": {"over_valence": 3.62, "under_conduction": 1.93}, "eV in a cell of twice the area": 0.78}}], "U = E(q+1) + E(q−1) − 2E(q), in eV, by q": {"+1": {"HSE06": 0.36, "HISS": 0.56, "TASK": 0.39, "r²SCAN": 0.53}}, "charge_states": [{"charge": "+2", "formation_energy_eV": {"HSE06": 5.03, "HISS": 5.07, "r²SCAN": 5.87}, "in_HSE06": {"net_spin_moment_mu_B": 0, "atoms": [{"atom": "Si142", "bonds_angstrom": {"O284": 1.569, "O288": 1.617, "O252": 1.633, "O161": 1.755}, "bond_angles_degrees": [87.6, 93.2, 109.2, 110.5, 127.2, 129.2], "iao_charge": 1.76, "iao_charge_in_the_clean_stack": 1.75}, {"atom": "Hf275", "bonds_angstrom": {"O163": 1.926, "O174": 1.989, "O219": 2.044, "O242": 2.055, "O286": 2.152}, "iao_charge": 1.71, "iao_charge_in_the_clean_stack": 1.67}, {"atom": "Hf274", "bonds_angstrom": {"O242": 1.989, "O132": 1.996, "O287": 2.007, "O267": 2.063, "O146": 2.172, "O123": 2.394}, "iao_charge": 1.53, "iao_charge_in_the_clean_stack": 1.56}, {"atom": "O135", "bonds_angstrom": {"Hf265": 1.987, "Hf194": 1.987}, "bond_angles_degrees": [111.6], "iao_charge": -0.76, "iao_charge_in_the_clean_stack": -0.78}, {"atom": "Hf218", "bonds_angstrom": {"O204": 1.909, "O173": 1.991, "O221": 1.996, "O160": 2.151, "O131": 2.179}, "iao_charge": 1.51, "iao_charge_in_the_clean_stack": 1.53}], "distances_across_the_defect_angstrom": {"Hf275–Hf274": 3.77, "Si142–Hf275": 4.25, "Si142–Hf274": 4.49}, "new_bonds_angstrom": {"O123–Hf274": 2.39, "Si142–O161": 1.76, "O177–Hf227": 2.42, "O193–Hf253": 2.5, "Hf238–O240": 2.78}, "broken_bonds_angstrom": {"O135–Hf218": 2.94}, "largest_move_of_a_host_atom_angstrom": {"within 5 Å": 0.97, "beyond": 0.4}, "localised_orbitals": [{"eV": 2.15, "spin": "both", "filling": 0.0, "share_on_the_near_atoms": 0.49, "largest_shares": {"Hf274": 0.24, "Hf234": 0.19, "Hf283": 0.06, "O146": 0.05}}], "included_correction_for_periodic_images_eV": -0.14, "near_atoms_angstrom": {"O242": [-1.3, 0.32, 1.0], "Hf275": [-1.42, 1.81, -0.41], "O284": [2.02, 1.11, -0.54], "Si142": [2.17, -0.37, -1.06], "O288": [2.27, -1.37, 0.21], "Hf274": [-0.29, -0.03, 2.68], "O287": [1.38, 0.97, 2.2], "O252": [1.31, -0.59, -2.42], "O219": [-0.06, 2.8, 0.76], "O163": [-0.88, 1.85, -2.26], "O286": [-3.12, 0.51, -0.58], "Hf184": [1.91, 2.53, 0.89], "O267": [0.7, -1.84, 2.83], "O146": [-1.82, -1.57, 2.6], "Hf283": [-3.19, -0.74, 1.36], "Hf282": [2.02, -2.82, 1.73], "O177": [0.61, -3.79, 0.68], "O161": [3.53, -1.13, -1.88], "O174": [-2.27, 3.55, 0.07], "O132": [-1.4, 1.0, 3.98], "Hf265": [2.62, 0.97, 3.88], "O123": [0.85, -0.19, 4.78], "O135": [3.22, -0.93, 3.9], "O160": [1.38, -3.62, 4.88], "Hf194": [5.14, -1.09, 3.41], "O131": [4.71, -3.06, 4.03], "Hf218": [3.33, -3.24, 5.71], "O204": [3.91, -1.66, 6.6], "O173": [2.43, -3.94, 7.34], "O221": [4.83, -4.47, 6.18]}}, "higher_forms_without_the_electronic_search": {"HSE06": [{"eV_higher": 0.05, "net_spin_moment_mu_B": 0, "new_bonds_angstrom": {"O123–Hf274": 2.41, "Si142–O161": 1.77, "O177–Hf227": 2.29, "O193–Hf253": 2.49, "Hf238–O240": 2.78}, "broken_bonds_angstrom": {"O135–Hf218": 3.03, "Hf278–O288": 3.14}}], "r²SCAN": [{"eV_higher": 0.1, "net_spin_moment_mu_B": 0, "new_bonds_angstrom": {"O123–Hf274": 2.37, "O177–Hf227": 2.43, "Hf238–O240": 2.66, "Hf275–O284": 2.4}, "broken_bonds_angstrom": {"O135–Hf218": 2.9, "O174–Hf241": 2.91}}]}}, {"charge": "+1", "formation_energy_eV": {"HSE06": 5.45, "HISS": 5.6, "r²SCAN": 5.89}, "in_HSE06": {"net_spin_moment_mu_B": 1, "atoms": [{"atom": "Si142", "bonds_angstrom": {"O252": 1.612, "O284": 1.642, "O288": 1.659}, "bond_angles_degrees": [108.6, 110.8, 114.6], "iao_charge": 1.32, "iao_charge_in_the_clean_stack": 1.75}, {"atom": "Hf275", "bonds_angstrom": {"O163": 1.945, "O174": 1.986, "O242": 2.059, "O219": 2.109, "O286": 2.232, "O284": 2.325}, "iao_charge": 1.68, "iao_charge_in_the_clean_stack": 1.67}, {"atom": "Hf274", "bonds_angstrom": {"O242": 1.965, "O132": 1.999, "O287": 2.016, "O267": 2.074, "O146": 2.164, "O123": 2.374}, "iao_charge": 1.52, "iao_charge_in_the_clean_stack": 1.56}, {"atom": "O174", "bonds_angstrom": {"Si230": 1.588, "Hf275": 1.986}, "bond_angles_degrees": [124.5], "iao_charge": -0.84, "iao_charge_in_the_clean_stack": -0.87}, {"atom": "Hf241", "bonds_angstrom": {"O237": 2.007, "O219": 2.036, "O190": 2.077, "O270": 2.092, "O140": 2.124, "O172": 2.251}, "iao_charge": 1.59, "iao_charge_in_the_clean_stack": 1.62}], "distances_across_the_defect_angstrom": {"Si142–Hf275": 3.39, "Hf275–Hf274": 3.71, "Si142–Hf274": 3.96}, "new_bonds_angstrom": {"O123–Hf274": 2.37, "O177–Hf227": 2.43, "Hf238–O240": 2.78, "Hf275–O284": 2.33}, "broken_bonds_angstrom": {"O174–Hf241": 2.91}, "largest_move_of_a_host_atom_angstrom": {"within 5 Å": 1.26, "beyond": 0.35}, "hirshfeld_spins": {"Si142": 0.6}, "hyperfine_couplings_MHz": [{"atom": "Si142", "isotope": "Si-29", "isotropic": -888.6, "principal_values": [-994.0, -836.1, -835.6]}, {"atom": "O284", "isotope": "O-17", "isotropic": -75.7, "principal_values": [-100.9, -63.8, -62.4]}, {"atom": "O288", "isotope": "O-17", "isotropic": -63.6, "principal_values": [-86.6, -52.7, -51.5]}, {"atom": "O252", "isotope": "O-17", "isotropic": -55.3, "principal_values": [-75.0, -45.9, -45.0]}], "localised_orbitals": [{"eV": -0.95, "spin": "up", "filling": 1.0, "share_on_the_near_atoms": 0.67, "largest_shares": {"Si142": 0.41, "O284": 0.07, "O288": 0.07}}, {"eV": 2.02, "spin": "down", "filling": 0.0, "share_on_the_near_atoms": 0.82, "largest_shares": {"Si142": 0.42, "O284": 0.07, "O288": 0.07}}, {"eV": 2.24, "spin": "up", "filling": 0.0, "share_on_the_near_atoms": 0.48, "largest_shares": {"Hf274": 0.26, "Hf234": 0.21, "O123": 0.05, "O146": 0.05}}, {"eV": 2.25, "spin": "down", "filling": 0.0, "share_on_the_near_atoms": 0.48, "largest_shares": {"Hf274": 0.25, "Hf234": 0.21, "O123": 0.05, "O146": 0.05}}], "included_correction_for_periodic_images_eV": -0.14, "near_atoms_angstrom": {"O284": [1.06, 1.09, -0.39], "Si142": [1.36, -0.46, -0.83], "O242": [-1.37, 0.43, 1.16], "Hf275": [-1.18, 1.74, -0.42], "Hf274": [-0.29, 0.01, 2.74], "O288": [2.46, -1.25, 0.14], "O287": [1.41, 1.0, 2.27], "O252": [1.84, -0.47, -2.37], "O219": [-0.11, 2.94, 0.95], "O286": [-3.0, 0.47, -0.59], "O163": [-0.97, 1.82, -2.35], "Hf184": [1.83, 2.57, 0.95], "O267": [0.74, -1.79, 2.84], "Hf283": [-3.17, -0.67, 1.38], "O146": [-1.8, -1.53, 2.65], "O177": [0.65, -3.69, 0.64], "Hf282": [2.09, -2.77, 1.73], "O174": [-2.24, 3.39, -0.1], "O132": [-1.39, 1.04, 4.05], "O123": [0.86, -0.15, 4.81], "O190": [-1.66, 3.64, 3.11], "Hf241": [-0.49, 4.75, 1.8], "Si230": [-3.81, 3.5, -0.3], "O172": [1.7, 4.78, 1.29], "O140": [-0.38, -5.73, -0.03], "O237": [-1.95, -5.53, 2.34], "O270": [0.64, 5.4, 3.43]}}, "change of HSE06's formation energy in a cell of twice the area, eV": -0.01, "higher_forms_without_the_electronic_search": {"r²SCAN": [{"eV_higher": 0.27, "net_spin_moment_mu_B": 1, "new_bonds_angstrom": {"O123–Hf274": 2.37, "O177–Hf227": 2.41, "Hf238–O240": 2.7, "Hf275–O284": 2.23}, "broken_bonds_angstrom": {"O174–Hf241": 2.83}}, {"eV_higher": 1.17, "net_spin_moment_mu_B": 1, "new_bonds_angstrom": {"O123–Hf274": 2.4, "Si142–O161": 1.77, "O177–Hf227": 2.41, "O193–Hf253": 2.53}}]}}, {"charge": "0", "formation_energy_eV": {"HSE06": 6.23, "HISS": 6.69, "r²SCAN": 6.44}, "in_HSE06": {"net_spin_moment_mu_B": 0, "atoms": [{"atom": "Si142", "bonds_angstrom": {"O284": 1.63, "O252": 1.665, "O288": 1.72, "Hf275": 3.278}, "bond_angles_degrees": [87.6, 101.4, 103.9, 105.2, 107.1, 144.1], "iao_charge": 1.04, "iao_charge_in_the_clean_stack": 1.75}, {"atom": "Hf275", "bonds_angstrom": {"O163": 1.956, "O242": 2.028, "O174": 2.06, "O219": 2.066, "O286": 2.261, "Si142": 3.278}, "iao_charge": 1.56, "iao_charge_in_the_clean_stack": 1.67}, {"atom": "Hf274", "bonds_angstrom": {"O242": 1.968, "O287": 2.019, "O132": 2.021, "O267": 2.058, "O146": 2.172}, "iao_charge": 1.47, "iao_charge_in_the_clean_stack": 1.56}], "distances_across_the_defect_angstrom": {"Si142–Hf275": 3.28, "Hf275–Hf274": 3.39, "Si142–Hf274": 3.47}, "largest_move_of_a_host_atom_angstrom": {"within 5 Å": 0.2, "beyond": 0.1}, "localised_orbitals": [{"eV": -1.01, "spin": "both", "filling": 1.0, "share_on_the_near_atoms": 0.36, "largest_shares": {"Si142": 0.17, "O284": 0.05, "Hf275": 0.04}}, {"eV": -0.99, "spin": "both", "filling": 1.0, "share_on_the_near_atoms": 0.5, "largest_shares": {"Si142": 0.24, "O284": 0.07, "Hf275": 0.05}}], "included_correction_for_periodic_images_eV": 0.0, "near_atoms_angstrom": {"Si142": [1.32, -0.25, -0.63], "Hf275": [-1.32, 1.68, -0.44], "O242": [-1.86, 0.8, 1.3], "Hf274": [-0.4, 0.04, 2.38], "O284": [2.23, 1.08, -0.39], "O288": [2.24, -1.44, 0.21], "O252": [1.53, -0.64, -2.23], "O219": [0.02, 2.74, 0.73], "O287": [1.37, 1.01, 2.33], "O163": [-0.95, 1.86, -2.35], "O286": [-3.05, 0.26, -0.74], "O146": [-1.81, -1.59, 2.12], "Hf184": [1.99, 2.48, 0.96], "O267": [0.67, -1.64, 2.9], "O177": [0.22, -3.49, 0.98], "Hf283": [-3.35, -0.63, 1.31], "Hf282": [1.91, -2.83, 1.81], "O174": [-2.17, 3.5, 0.03], "O132": [-1.28, 0.88, 4.0]}}, "change of HSE06's formation energy in a cell of twice the area, eV": 0.0, "higher_forms_without_the_electronic_search": {"HSE06": [{"eV_higher": 0.08, "net_spin_moment_mu_B": 0, "new_bonds_angstrom": {"O123–Hf274": 2.48, "O177–Hf227": 2.41, "Hf275–O284": 2.3}, "broken_bonds_angstrom": {"O174–Hf241": 2.91}}], "r²SCAN": [{"eV_higher": 0.06, "net_spin_moment_mu_B": 0, "new_bonds_angstrom": {"O123–Hf274": 2.46, "O177–Hf227": 2.42, "Hf238–O240": 2.75, "Hf275–O284": 2.29}, "broken_bonds_angstrom": {"O174–Hf241": 2.86}}, {"eV_higher": 0.31, "net_spin_moment_mu_B": 0, "new_bonds_angstrom": {"Si142–Hf278": 2.86, "O177–Hf227": 2.32, "Hf274–O288": 2.26}, "broken_bonds_angstrom": {"O135–Hf218": 2.87, "Hf278–O288": 3.68}}]}}], "to_add_to_HSE06's_formation_energies_eV": {"with O from amorphous SiO₂ that is in equilibrium with the element Si": -4.29, "with O from amorphous HfO₂ that is in equilibrium with the element Hf": -5.2}, "charges_tried_and_not_held": {"r²SCAN": {"−1": "an electron lay in the stack's own empty states, wholly or in part"}}, "agreement_of_the_functionals": {"formation_energies_of_one_sign": "3 of 3"}, "run_times": ["r²SCAN relaxation in our DFT code, 21 runs (289 to 290 atoms): 198 to 1,453 s each on 16 vCPUs (AMD EPYC, Intel Xeon, Intel Xeon 6975P-C).", "search of the defect's forms with the learned potential PET-MAD, 2 runs (289 atoms): 256 to 358 s each on 16 vCPUs (Intel Xeon).", "r²SCAN single point with a search for lower states in our DFT code, 4 runs (289 to 290 atoms): 184 to 629 s each on 32 vCPUs (AMD EPYC, Intel Xeon).", "r²SCAN rough single points on the proposed forms in our DFT code, 4 runs (289 atoms): 111 to 207 s each on 16 vCPUs (AMD EPYC, Intel Xeon).", "relaxations with a learned potential, and not DFT, 6 runs (289 atoms): 4 to 25 s each on one shared H100.", "HSE06 relaxation in our DFT code, 7 runs (289 to 290 atoms): 464 to 2,490 s each on 32 vCPUs (AMD EPYC, AMD EPYC 9755, Intel Xeon).", "HSE06 single point with a search for lower states in our DFT code (290 atoms): 86 s on one H200.", "HSE06 single point with a search for lower states in our DFT code, 3 runs (289 atoms): 1,539 to 4,104 s each on 60 vCPUs (Intel Xeon).", "HISS single point with a search for lower states in our DFT code, 3 runs (289 atoms): 94 to 106 s each on one H100.", "HISS single point with a search for lower states in our DFT code (290 atoms): 100 s on one H200.", "TASK single point with a search for lower states in our DFT code, 4 runs (289 to 290 atoms): 185 to 1,065 s each on 32 vCPUs (AMD EPYC, AMD EPYC 9755).", "HSE06 single point with a search for lower states in our DFT code, 2 runs (289 atoms): 123 to 222 s each on one H100.", "HSE06 relaxation in our DFT code, 4 runs (579 to 580 atoms): 80 to 199 s each on one H100."]}